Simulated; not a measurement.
{"formula": "Ce6Mg23Si", "space_group": "Fm-3m", "property": "Bader charges", "method": {"name": "r²SCAN, with Bader's analysis of the density", "program": "our DFT code", "known_error": "In our tests on over 100 crystals, our DFT code's and VASP's mean charges of an element differed by 0.01 e in the median, and by about 0.3 e at most, in perchlorates, where our DFT code's match a calculation with all the electrons."}, "notes": ["Sites are numbered by element in the order of the structure's list, and are given only where an element's atoms differ by 0.05 e or more.", "A Bader charge is not an oxidation state: in a salt it's usually smaller, and in an alloy it also counts how the atoms share the space.", "Our own script averages the atoms' charges, and gives any maximum of the density on a bond between two like atoms of a non-metal or metalloid to those atoms.", "Electrons between the atoms, as in an electride, count as an atom's unless the density has a maximum there.", "The remaining notes are on the crystal's structure and ground state.", "r²SCAN leaves the 4f electron of trivalent Ce at the Fermi level, which can make an insulator a metal. A partly filled 4f shell has several states in r²SCAN, and a calculation can end in one that is up to 0.1 eV per atom above the lowest.", "r²SCAN can give a metal moments that are too large, or that the real one lacks, and can choose the wrong order."], "caution": "The crystal's structure or ground state is in some doubt; see the notes after the results.", "values": {"mean_charges_e": {"Ce": 1.09, "Mg": -0.2, "Si": -1.94}, "charges_of_unlike_sites_e": {"Mg1": 0.29, "Mg2": -0.03, "Mg3": 0.18, "Mg4": -0.77}, "mean_basin_volumes_Å3": {"Ce": 28.4, "Mg": 24.8, "Si": 33.9}}, "structure": {"cell": {"a": 14.574}, "sites": [["Ce", "24e", 0.2962, 0, 0], ["Mg", "4a", 0, 0, 0], ["Mg", "24d", 0, 0.25, 0.25], ["Mg", "32f", 0.122, 0.122, 0.122], ["Mg", "32f", 0.3284, 0.3284, 0.3284], ["Si", "4b", 0.5, 0.5, 0.5]], "relaxed_in": "r²SCAN", "starting_structure": "a measured one from the Crystallography Open Database"}, "ground_state": {"method": "r²SCAN", "program": "our DFT code", "energy_above_hull_meV_per_atom": 0, "magnetic_order": "ferromagnetic", "kind_of_order_is_decided_in_this_method": false}, "notes_on_the_results": {"notes": ["The remaining notes are on the crystal's structure and ground state.", "The magnetic order is undecided, since the lowest states are too close to rank with confidence."]}, "run_times": {"this_property": ["Our DFT code, r²SCAN single point with Bader charges (30 atoms, 128 k-points, spin-polarised): 97 s on 16 vCPUs (AMD EPYC)."]}}